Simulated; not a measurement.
{"formula": "CuFeO2", "space_group": "R-3m", "property": "the optical frequencies, with the atoms that move in each", "method": {"name": "lattice dynamics at Γ, starting from the crystal as relaxed in RPBE", "program": "our DFT code", "run_in": "RPBE", "as_run": ["Our DFT code calculated the vibrations at Γ by perturbation theory in RPBE, for the relaxed crystal, in its magnetic order and averaged over that order's domains."], "in_general": "The harmonic frequencies at the zone centre of the primitive cell are calculated in the ground state's own method and magnetic order, for a metal or an insulator. They leave out the longitudinal shift, anharmonicity and the rest of the zone, so they can't show that a crystal is stable. Against 15 or more crystals' measurements, r²SCAN's and HSE06's highest frequency was typically 2 or 3% off, more if soft. Our DFT code gives the force constants, or VASP the forces on displaced atoms, from which our own scripts take them. The scripts impose the crystal's symmetry and the acoustic sum rule, and find the modes."}, "notes": ["Our DFT code calculated the vibrations at Γ by perturbation theory in RPBE, for the relaxed crystal, in its magnetic order and averaged over that order's domains."], "structure": {"cell": {"a": 3.104, "c": 17.32}, "sites": [["Cu", "3a", 0, 0, 0], ["Fe", "3b", 0, 0, 0.5], ["O", "6c", 0, 0, 0.107]], "relaxed_in": "RPBE", "starting_structure": "a measured one from the Crystallography Open Database"}, "values": {"lowest_optical_vibration_at_Γ_in_cm⁻¹": 103, "highest_vibration_at_Γ_without_the_longitudinal_shift_in_cm⁻¹": 602}, "notes_on_the_results": {"notes": ["Optical vibrations at Γ in cm⁻¹, each with the element that has the largest share of its kinetic energy: 103 (×2, 50% Cu), 242 (×2, 78% O), 277 (×2, 100% O), 282 (61% Fe), 553 (74% O), 602 (100% O). In a polar crystal these are the transverse frequencies.", "Each element's frequency in cm⁻¹, if one of its atoms moved in every primitive cell, all in step, with the other atoms held, as a root mean square over sites and directions: Cu 201, Fe 163 and O 374. That leaves out the forces between an atom and its own copies, the nearest 3.1 Å away, so an atom that moved alone could be far faster. The root mean square of all the frequencies at Γ, with the three acoustic ones as zero, is 294 cm⁻¹."]}, "run_times": {"this_calculation": ["Our DFT code, RPBE DFPT Γ-point phonons with their ground state (16 atoms, 192 k-points, spin-polarised): 13 min on 16 vCPUs (AMD EPYC)."]}}